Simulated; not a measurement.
{"formula": "Au2MnAl", "space_group": "Fm-3m", "property": "magnetocrystalline anisotropy and orbital moments", "method": {"name": "r²SCAN with spin–orbit coupling, by second variation with a local stand-in for r²SCAN's exchange–correlation kernel in the spins' response", "program": "dft", "known_error": "We haven't tested its orbital moments against measurements."}, "notes": ["Orbital moments are means over a site's atoms, within atomic spheres, in second variation, and positive where parallel to the atom's spin.", "The finest k-mesh has 512 points, with 48 empty bands and a smearing of 0.1 eV.", "The remaining notes are on the crystal's structure and ground state.", "r²SCAN can give a metal moments that are too large, or that the real one lacks, and can choose the wrong order."], "values": {"anisotropy_constant_MJ_per_m3": null, "spin_magnetisation_T": 0.75, "orbital_moments_μB": {"spins along a": {"Au": 0.017, "Mn": -0.012}}}, "measured": ["Measured: saturation magnetisation 0.406 T (low temperature, T to 0 K).", "Measured: saturation magnetisation 0.406 T (0 K)."], "structure": {"cell": {"a": 6.366}, "sites": [["Au", "8c", 0.25, 0.25, 0.25], ["Mn", "4a", 0, 0, 0], ["Al", "4b", 0.5, 0.5, 0.5]], "relaxed_in": "r²SCAN", "starting_structure": "a calculated one from the Materials Project"}, "ground_state": {"method": "r²SCAN", "program": "dft", "energy_above_hull_meV_per_atom": 16, "magnetic_order": "ferromagnetic"}, "notes_on_the_results": {"notes": ["Spin–orbit coupling is added to the collinear state by second variation. In r²SCAN the spin moments within atomic spheres are Mn 4.11, Al −0.05 μB.", "The crystal and its order are cubic, so to second order in the coupling no direction is favoured. The fourth-order constant that is left isn't calculated. In a metal it is usually some hundredths of a MJ/m³, but can be much more where an atom has a large orbital moment."]}, "run_times": {"this_property": ["r²SCAN single point with force-theorem magnetic anisotropy (4 atoms, 8×8×8 k-mesh, spin-polarised): 11 s on 4 vCPUs (AMD EPYC)."]}}